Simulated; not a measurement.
{"formula": "Rb2AgAuCl6", "space_group": "I4/mmm", "property": "relaxed structure and formation energy", "method": {"name": "r²SCAN+rVV10", "program": "dft"}, "notes": ["A learned potential took the relaxation's first steps, and DFT finished it. No distortion of lower symmetry was looked for, except any that an order of spins or orbitals brings, so the crystal may be unstable against one.", "The values with spin–orbit coupling rest on a further run, with no atom moved. All the others leave it out.", "The hull is built from a list of measured and predicted phases of these elements, in the same method. Most of those were relaxed by a learned potential and then loosely by DFT, which in a few left the potential's cell as it was.", "In our tests the cohesive energies of 22 transition metals missed by 0.4 eV per atom on average, and a compound carries its elements' errors in proportion.", "A label such as Cl1 counts that element's sites, in the structure's order.", "The formation energy is relative to bcc Rb, fcc Ag, fcc Au and Cl₂ molecules.", "r²SCAN+rVV10 puts Cu's and Ag's filled d levels too high, so such a compound's gap is typically 1 to 2 eV too narrow, and can close."], "caution": "Some of these results are doubtful; see the notes after them.", "values": {"formation_energy_eV_per_atom": -1.323, "energy_above_hull_meV_per_atom": 0, "cohesive_energy_eV_per_atom": 2.97, "band_gap_eV": 0.33, "gap_is_direct": false, "least_direct_gap_eV": 0.47, "density_g_per_cm3": 4.18, "volume_Å3_per_atom": 27.37, "magnetic_order": "none", "formation_energy_with_spin_orbit_eV_per_atom": -1.326, "band_gap_with_spin_orbit_eV": 0.34, "least_direct_gap_with_spin_orbit_eV": 0.48, "dimensions_of_bonding": 3, "is_polar": false, "nearest_neighbours_Å": {"Au–Cl": 2.34, "Ag–Cl": 2.41, "Rb–Cl": 3.57}, "neighbours": {"Rb": "12 Cl (4 at 3.57 and 8 at 3.70 Å) [RbCl₁₂ cuboctahedron]", "Ag": "6 Cl (2 at 2.41 and 4 at 2.68 Å) [AgCl₆ octahedron, uneven bonds]", "Au": "6 Cl (4 at 2.34 and 2 at 3.01 Å) [AuCl₄ square]", "Cl1": "1 Ag at 2.41 Å, 1 Au at 3.01 Å (Ag–Cl–Au 180°) and 4 Rb at 3.57 Å", "Cl2": "1 Au at 2.34 Å, 1 Ag at 2.68 Å (Au–Cl–Ag 180°) and 4 Rb at 3.70 Å"}, "lowest_mixture_of_other_formulas": [{"formula": "RbAgCl3", "space_group": "Pm-3m", "share_of_atoms": 0.5, "formation_energy_eV_per_atom": -1.366, "structure_is_from": "the Materials Project"}, {"formula": "RbAuCl3", "space_group": "P2_1/c", "share_of_atoms": 0.5, "formation_energy_eV_per_atom": -1.258, "structure_is_by_analogy": true}], "energy_above_that_mixture_meV_per_atom": -11}, "structure": {"cell": {"a": 7.106, "c": 10.839}, "sites": [["Rb", "4d", 0, 0.5, 0.25], ["Ag", "2a", 0, 0, 0], ["Au", "2b", 0, 0, 0.5], ["Cl", "4e", 0, 0, 0.2226], ["Cl", "8h", 0.2669, 0.2669, 0]], "relaxed_in": "r²SCAN+rVV10", "before_relaxation": {"source": "a calculated one from the Open Quantum Materials Database", "space_group": "I4/mmm", "cell": {"a": 7.259, "c": 11.114}, "sites": [["Rb", "4d", 0, 0.5, 0.25], ["Ag", "2a", 0, 0, 0], ["Au", "2b", 0, 0, 0.5], ["Cl", "4e", 0, 0, 0.2171], ["Cl", "8h", 0.2697, 0.2697, 0]]}}, "notes_on_the_results": {"notes": ["With a gap as narrow as this crystal's, r²SCAN+rVV10 can put the wrong valley lowest, as it does in Ge.", "Through its 6 Cl, Ag shares corners with 6 Au. Through its 6 Cl, Au shares corners with 6 Ag. That count leaves out Rb.", "Another structure of this formula, one from OQMD in space group P2_1/c, is level with the crystal, and has nearly the same volume.", "No moments survive from a start with parallel spins.", "The band gap is indirect, from a point near k = (0.28, 0, 0) to a point near k = (0.5, 0, 0). At their nearest, the two edges' k-points lie 0.20 Å⁻¹ apart. The least direct gap lies at a point near k = (0.44, 0, 0). Here k is in the reciprocal axes of the conventional cell."], "on_the_method": {"known_error": "On compounds with a large volume per atom in our tests, it missed measured formation enthalpies by 0.06 eV per atom and volumes by 1.7% on average. Its competing phases and elements may have used any of our builds. Put on one zero, their energies agreed within 0.13 meV per atom in nine of ten, but about one magnetic run in fifty ended in another state."}}, "run_times": {"relaxation_and_ground_state": ["The learned potential PET-MAD, first guess at the structure, which DFT may not use (10 atoms): 12 s on 4 vCPUs (AMD EPYC).", "r²SCAN+rVV10 single point, 4 runs (10 atoms): from 10 s (75 k-points) to 22 s (75 k-points, spin-polarised) on 4 vCPUs (Intel Xeon), summing to 61 s.", "r²SCAN+rVV10 relaxation (10 atoms, 75 k-points, 6 steps): 15 s on 4 vCPUs (Intel Xeon).", "r²SCAN+rVV10 single point with band energies (10 atoms, 72 k-points, bands at 63 k-points): 6 s on 16 vCPUs (AMD EPYC).", "r²SCAN+rVV10 single point with band energies (10 atoms, 72 k-points, bands at 15 k-points): 12 s on 4 vCPUs (Intel Xeon).", "r²SCAN+rVV10+SOC single point with band energies (10 atoms, 75 k-points, bands at 10 k-points): 6 s on 16 vCPUs (AMD EPYC).", "Together these used 9.9 vCPU-minutes."]}}